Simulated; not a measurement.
{"formula": "Ba2TiSe4", "space_group": "Pnma", "property": "relaxed structure and formation energy", "method": {"name": "r²SCAN+rVV10", "program": "dft"}, "notes": ["A learned potential took the relaxation's first steps, and DFT finished it. No distortion of lower symmetry was looked for, except any that an order of spins or orbitals brings, so the crystal may be unstable against one.", "The hull is built from a list of measured and predicted phases of these elements, in the same method. Most of those were relaxed by a learned potential and then loosely by DFT, which in a few left the potential's cell as it was.", "In our tests the cohesive energies of 22 transition metals missed by 0.4 eV per atom on average, and a compound carries its elements' errors in proportion.", "A label such as Ba1 counts that element's sites, in the structure's order.", "The formation energy is relative to bcc Ba, ω-Ti (lower in r²SCAN+rVV10 than its usual form) and trigonal Se.", "The gap in r²SCAN+rVV10 is typically 20 to 30% too narrow, by our tests."], "structure": {"cell": {"a": 9.431, "b": 7.07, "c": 12.819}, "sites": [["Ba", "4c", 0.0262, 0.25, 0.1695], ["Ba", "4c", 0.3704, 0.25, 0.9184], ["Ti", "4c", 0.2724, 0.25, 0.573], ["Se", "4c", 0.0226, 0.25, 0.9054], ["Se", "4c", 0.1915, 0.25, 0.398], ["Se", "8d", 0.1648, 0.5114, 0.6519]], "relaxed_in": "r²SCAN+rVV10", "before_relaxation": {"source": "a guess, made by putting other elements into another crystal's structure, and relaxing or resizing it with learned potentials", "space_group": "Pnma", "cell": {"a": 9.42, "b": 7.16, "c": 13.007}, "sites": [["Ba", "4c", 0.0242, 0.25, 0.1719], ["Ba", "4c", 0.3723, 0.25, 0.9229], ["Ti", "4c", 0.274, 0.25, 0.5724], ["Se", "4c", 0.0243, 0.25, 0.9097], ["Se", "4c", 0.1906, 0.25, 0.4004], ["Se", "8d", 0.1668, 0.5103, 0.6501]]}}, "values": {"formation_energy_eV_per_atom": -1.961, "energy_above_hull_meV_per_atom": 10, "cohesive_energy_eV_per_atom": 4.84, "band_gap_eV": 1.92, "gap_is_direct": true, "least_direct_gap_eV": 1.92, "density_g_per_cm3": 4.96, "volume_Å3_per_atom": 30.53, "magnetic_order": "none", "dimensions_of_bonding": 3, "is_polar": false, "nearest_neighbours_Å": {"Ti–Se": 2.34, "Ba–Se": 3.27}, "neighbours": {"Ba1": "9 Se at 3.27 to 3.69 Å", "Ba2": "8 Se at 3.28 to 3.84 Å and 1 Ti at 3.79 Å [3 more Se at 4.34 to 4.39 Å]", "Ti": "4 Se (2 at 2.34, 1 at 2.37 and 1 at 2.38 Å) [TiSe₄ tetrahedron, angles 104 to 115°]", "Se1": "1 Ti at 2.38 Å and 4 Ba (1 at 3.28, 1 at 3.39 and 2 at 3.69 Å)", "Se2": "1 Ti at 2.37 Å and 5 Ba at 3.27 to 3.84 Å", "Se3": "1 Ti at 2.34 Å and 4 Ba (2 at 3.37, 1 at 3.45 and 1 at 3.46 Å)"}, "lowest_mixture_of_other_formulas": [{"formula": "Ba3TiSe5", "space_group": "I4/mcm", "share_of_atoms": 0.643, "formation_energy_eV_per_atom": -2.067, "structure_is_by_analogy": true}, {"formula": "BaTiSe3", "space_group": "P6_3/mmc", "share_of_atoms": 0.357, "formation_energy_eV_per_atom": -1.766, "structure_is_from": "the Materials Project"}], "energy_above_that_mixture_meV_per_atom": -1}, "notes_on_the_results": {"notes": ["Through its 9 Se, Ba1 shares faces with 4 Ba, edges with 6 Ba and 3 Ti, and corners with 5 Ba and 3 Ti. Through its 8 Se, Ba2 shares faces with 4 Ba and 1 Ti, edges with 4 Ba and 2 Ti, and corners with 5 Ba and 1 Ti. Through its 4 Se, Ti shares a face with 1 Ba, edges with 5 Ba, and corners with 4 Ba.", "The crystal lies 10 meV per atom above another structure of this formula, one from Alexandria in space group P2_1/m. That structure has a formation energy of −1.971 eV per atom and 31.1 Å³ per atom, and is listed with 14 atoms in its primitive cell. On its own mesh of k-points, that structure's gap is 2.2 eV in r²SCAN+rVV10.", "The relaxed crystal is itself among the listed phases, one built by analogy with a form of Ba₂TiS₄.", "No moments survive from a start with parallel spins.", "The band gap is direct, at Γ."], "on_the_method": {"known_error": "On compounds with a large volume per atom in our tests, it missed measured formation enthalpies by 0.06 eV per atom and volumes by 1.7% on average. Its competing phases and elements may have used any of our builds. Put on one zero, their energies agreed within 0.13 meV per atom in nine of ten, but about one magnetic run in fifty ended in another state."}}, "run_times": {"relaxation_and_ground_state": ["The learned potential PET-MAD, first guess at the structure, which DFT may not use (28 atoms): 17 s on 4 vCPUs (AMD EPYC).", "r²SCAN+rVV10 single point, 2 runs (28 atoms): 26 s (48 k-points) and 33 s (12 k-points, spin-polarised) on 16 vCPUs (Intel Xeon).", "r²SCAN+rVV10 relaxation (28 atoms, 12 k-points, 6 steps): 19 s on 16 vCPUs (AMD EPYC).", "r²SCAN+rVV10 single point with band energies, 2 runs (28 atoms, 12 k-points): 17 s (bands at 4 k-points) and 55 s (bands at 47 k-points) on 16 vCPUs (Intel Xeon).", "Together these used 41 vCPU-minutes."]}}